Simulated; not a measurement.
{"formula": "YbNiSi2", "space_group": "Cmcm", "property": "phonon spectrum", "method": {"name": "harmonic phonons by finite displacements in r²SCAN", "program": "The DFT code for the forces and phonopy 4.13 for the interpolation, with our own scripts for the force constants and sums", "known_error": "In our tests on crystals that r²SCAN makes metals without moments, the entropy at 298 K was typically 2% from the measured one and at worst 13% too low (13 crystals), the highest optical frequency at Γ, without any longitudinal shift, typically 4% and at worst 14% (14), and the zone's boundary wasn't tested."}, "notes": ["The force constants are from frozen waves at 12 distinct wavevectors, on a superlattice that is at least 11 Å across.", "The electrons are smeared by 0.15 eV, which weakens any anomaly that comes from the Fermi surface.", "The sums over the modes are given whether or not the crystal survives to each temperature, and leave out anharmonicity, thermal expansion and the electrons' part.", "The k-points can move a metal's low modes far: in our tests a denser mesh raised one by half in one metal, and made a large imaginary one real in another.", "An instability that the Fermi surface causes between the calculated wavevectors could be missed, as could a weak one to a uniform strain.", "The Debye temperature is that of a Debye spectrum with the same mean frequency, and can lie far from the usual one, which rests on the sound waves.", "The dispersion's lines are in the reciprocal axes of the conventional cell, and run from Γ up to the wave that doubles the primitive cell. A point with * is interpolated, which is least sure for the lowest branches, and can make a real mode imaginary.", "Wavevectors q are in the reciprocal axes of the conventional cell. After ≡ comes the shortest equivalent one.", "The values leave out spin–orbit coupling.", "The remaining notes are on the crystal's structure and ground state.", "r²SCAN binds trivalent Yb too weakly, by about 0.6 eV for each Yb atom beyond its usual error, and divalent YbCl₂ by 0.4, in our tests against measurement. It also puts Yb's filled 4f levels too high, which narrows the gap of a compound of divalent Yb or closes it."], "caution": "The crystal's structure or ground state is in some doubt; see the notes after the results.", "values": {"has_imaginary_modes": false, "highest_frequency_cm-1": 437, "optical_frequencies_at_gamma_cm-1": [89, 98, 99, 122, 125, 127, 139, 142, 204, 207, 217, 239, 304, 308, 309, 332, 342, 357, 364, 415, 437], "frequencies_at_zone_boundary_cm-1": {"q = (1, 0, 0) ≡ (0, 1, 0)": [53, 61, 64, 68, 82, 84, 124, 127, 133, 138, 165, 181, 206, 207, 217, 307, 309, 332, 340, 342, 348, 364, 416, 433], "q = (1/2, 1/2, 0)": [83, 90, 96, 97, 104, 110, 123, 124, 129, 164, 186, 198, 209, 223, 227, 303, 306, 323, 345, 351, 351, 356, 415, 434], "q = (1/2, 1/2, 1/2)": [88, 88, 91, 91, 102, 102, 140, 140, 170, 170, 202, 202, 234, 234, 285, 285, 297, 297, 330, 330, 348, 348, 408, 408], "q = (1, 0, 1/2) ≡ (0, 1, 1/2)": [90, 90, 99, 99, 103, 103, 117, 117, 139, 139, 212, 212, 232, 232, 298, 298, 320, 320, 330, 330, 358, 358, 407, 407], "q = (0, 0, 1/2)": [91, 91, 95, 95, 103, 103, 120, 120, 146, 146, 211, 211, 214, 214, 307, 307, 318, 318, 330, 330, 356, 356, 407, 407]}, "dispersion_cm-1": {"(ζ, 0, 0)": {"ζ = 0": [0, 0, 0, 89, 98, 99, 122, 125, 127, 139, 142, 204, 207, 217, 239, 304, 308, 309, 332, 342, 357, 364, 415, 437], "ζ = 1/4*": [59, 60, 83, 92, 96, 100, 128, 130, 135, 149, 174, 197, 201, 213, 238, 293, 313, 326, 331, 338, 360, 363, 415, 435], "ζ = 1/2": [84, 89, 96, 98, 104, 110, 122, 125, 128, 165, 186, 198, 212, 218, 230, 302, 307, 323, 345, 351, 351, 356, 415, 433], "ζ = 3/4*": [67, 69, 78, 85, 98, 99, 128, 132, 139, 165, 177, 190, 202, 203, 217, 293, 325, 326, 337, 348, 349, 361, 416, 433], "ζ = 1": [53, 61, 64, 68, 82, 84, 124, 127, 133, 138, 165, 181, 206, 207, 217, 307, 309, 332, 340, 342, 348, 364, 416, 433]}, "(0, ζ, 0)": {"ζ = 0": [0, 0, 0, 89, 98, 99, 122, 125, 127, 139, 142, 204, 207, 217, 239, 304, 308, 309, 332, 342, 357, 364, 415, 437], "ζ = 1/4*": [15, 17, 25, 87, 95, 98, 122, 126, 128, 140, 141, 204, 207, 217, 232, 304, 309, 313, 332, 342, 357, 364, 415, 436], "ζ = 1/2": [30, 34, 49, 81, 88, 96, 122, 127, 130, 140, 146, 205, 207, 215, 217, 305, 309, 324, 332, 342, 355, 364, 416, 435], "ζ = 3/4*": [44, 49, 69, 72, 78, 92, 123, 127, 132, 138, 155, 195, 207, 207, 217, 306, 309, 332, 334, 342, 352, 364, 416, 434], "ζ = 1": [53, 61, 64, 68, 82, 84, 124, 127, 133, 138, 165, 181, 206, 207, 217, 307, 309, 332, 340, 342, 348, 364, 416, 433]}, "(0, 0, ζ)": {"ζ = 0": [0, 0, 0, 89, 98, 99, 122, 125, 127, 139, 142, 204, 207, 217, 239, 304, 308, 309, 332, 342, 357, 364, 415, 437], "ζ = 1/8*": [32, 36, 55, 92, 95, 97, 121, 126, 136, 136, 155, 206, 211, 217, 240, 301, 311, 311, 337, 341, 352, 365, 412, 431], "ζ = 1/4*": [59, 68, 89, 95, 97, 99, 118, 127, 133, 151, 182, 204, 213, 217, 258, 300, 315, 317, 340, 342, 346, 363, 408, 420], "ζ = 3/8*": [80, 87, 90, 99, 104, 104, 115, 125, 134, 157, 205, 206, 212, 215, 287, 306, 316, 323, 330, 335, 353, 359, 406, 411], "ζ = 1/2": [91, 91, 95, 95, 103, 103, 120, 120, 146, 146, 211, 211, 214, 214, 307, 307, 318, 318, 330, 330, 356, 356, 407, 407]}}, "density_of_states": {"bin_width_cm-1": 25, "percent_of_modes": [0, 1, 3, 15, 8, 10, 6, 4, 12, 3, 1, 5, 7, 11, 7, 0, 7, 1]}, "mean_frequency_cm-1": 222, "mean_frequency_by_element_cm-1": {"Yb": 99, "Ni": 209, "Si": 289}, "debye_temperature_of_the_mean_frequency_K": 425, "widest_gap_cm-1": 41, "branch_groups": [{"branches": 22, "range_cm-1": [0, 365], "kinetic_energy_percent": {"Si": 46, "Yb": 27, "Ni": 27}}, {"branches": 2, "range_cm-1": [406, 437], "kinetic_energy_percent": {"Si": 94}}], "zero_point_energy_meV_per_atom": 41.2, "vibrational_free_energy_meV_per_atom": {"50 K": 41, "100 K": 38, "200 K": 23, "298 K": -2, "600 K": -119, "1000 K": -332}, "vibrational_entropy_J_per_K_mol_atoms": {"50 K": 2.5, "100 K": 8.6, "200 K": 19.9, "298 K": 28.4, "600 K": 44.8, "1000 K": 57.3}, "isochoric_heat_capacity_J_per_K_mol_atoms": {"50 K": 5.4, "100 K": 12.5, "200 K": 19.8, "298 K": 22.3, "600 K": 24.2, "1000 K": 24.7}, "isochoric_specific_heat_at_298_K_J_per_g_K": 0.31, "mean_on_site_force_constant_N_per_m": {"Yb": 109, "Ni": 178, "Si": 152}, "rms_displacement_along_one_axis_at_298_K_Å": {"Yb": 0.074, "Ni": 0.074, "Si": 0.078}, "rms_displacement_along_one_axis_at_0_K_Å": {"Yb": 0.033, "Ni": 0.041, "Si": 0.049}, "rms_displacement_by_axis_at_298_K_Å": {"Yb": {"a": 0.071, "b": 0.078, "c": 0.072}, "Ni": {"a": 0.076, "b": 0.073, "c": 0.073}, "Si": {"a": 0.087, "b": 0.072, "c": 0.073}}}, "structure": {"cell": {"a": 3.994, "b": 16.379, "c": 3.91}, "sites": [["Yb", "4c", 0, 0.1072, 0.25], ["Ni", "4c", 0, 0.3223, 0.25], ["Si", "4c", 0, 0.459, 0.25], ["Si", "4c", 0, 0.7506, 0.25]], "relaxed_in": "r²SCAN", "starting_structure": "a calculated one from the Materials Project"}, "ground_state": {"method": "r²SCAN", "program": "dft", "energy_above_hull_meV_per_atom": 0, "magnetic_order": "none"}, "notes_on_the_results": {"notes": ["The zone's boundary is listed only where a wave doubles the cell. The softest mode there has 54% of its kinetic energy on Yb, 28% on Ni and 18% on Si, and moves the atoms mostly along a.", "The remaining notes are on the crystal's structure and ground state.", "Spin–orbit coupling takes the ground state's density of states at the Fermi level from 0.59 to 1.02 per eV per atom. So large a change may come from a sharp peak, and is then unreliable."]}, "run_times": {"this_property": ["r²SCAN single point (8 atoms, 800 k-points): 65 s on 4 vCPUs (Intel Xeon).", "r²SCAN single point, 73 runs: from 24 s (8 atoms, 800 k-points) to 6.0 min (32 atoms, 200 k-points) on 16 vCPUs (Intel Xeon), summing to 2.8 h.", "phonopy, phonon spectrum and thermal properties from given force constants (8 atoms): 1 s on 4 vCPUs (AMD EPYC).", "phonopy, phonon density of states from given force constants (8 atoms): 1 s on 4 vCPUs (AMD EPYC).", "phonopy, phonon dispersion from given force constants (8 atoms): 1 s on 4 vCPUs (AMD EPYC).", "Together these used 46 vCPU-hours."]}}